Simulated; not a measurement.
{"material": "amorphous La₀.₇Si₀.₃O₁.₆₅ on monolayer MoS₂", "family": "amorphous insulators on monolayer channels", "design": {"channel": "MoS2", "host": "La", "guest": "Si", "share": 0.3, "nitrogen": 0}, "what": "one periodic stack of amorphous La₀.₇Si₀.₃O₁.₆₅ and monolayer MoS₂, with two interfaces", "formula": "La28Mo12H8O70S24Si12", "method": "A stack is periodic, with one perfect trigonal prismatic sheet of 12 formula units between the two faces of a film of the insulator. The film was melted and quenched alone by the learned potential PET-MAD, with every mass set to 25 u, and four hydrogens on each face, which extra anions balance (two H₂O in an oxide). Restraints kept it within 21 Å, the anions apart, and each hydrogen on an anion near its face. That potential, with D3's dispersion, laid the sheet on the film and set the stack's height. Then r²SCAN+rVV10 relaxed its atoms for up to about eight steps at Γ, and r²SCAN at one other k-point lined up the sheet and the film's middle by the potentials at their atoms. The insulator's edges are medians over 6 cells of the glass alone, which PET-MAD quenched and r²SCAN relaxed. They are from PBE0 with 1/ε∞ of exact exchange, in one snapshot of PET-MAD's zero-point and 300 K vibrations. The sheet is cut from the 2H crystal, as r²SCAN+rVV10 relaxes that. Its edges are the free sheet's in HSE06, each moved as spin–orbit coupling moves r²SCAN's. The code is our DFT code, but for the crystal, the spin–orbit shifts and the glass's ε∞, which are VASP's.", "check_against_measurements": {"summary": "This method failed its check, against 20 barriers for holes by photoemission on MoS₂ and WS₂ of one or more layers. A change of insulator was 1.31 eV off (root mean square), where 0.5 was allowed and predicting no change gives 1.28. The values were 1.0 eV off, and the worst, one each of TiO₂ and ZnO, 2.5 eV. Three changes of channel on silica were 0.95 eV off, against 0.57. Six conduction edges by internal photoemission were from 0.4 eV too low to 1.4 eV too high. These figures are from before hydrogen was tethered to the anions in the melt. The channel's gap, which the barrier for electrons subtracts, is unchecked, as are the density, the permittivity and the bonds.", "properties": {}}, "caveats": ["The barriers rest on the dipoles of the film's faces, which the potential and the assumed amount of hydrogen set, and the standard errors leave that out. The potential feels no long-range field, and nothing keeps a film unpolarised. So a stack's barriers are for the film's middle, between faces whose own can differ by 2 eV. An insulator that is grown on a sheet may meet it quite differently, and its screening of the sheet's gap isn't included.", "A stack has a gap if r²SCAN gives it over 0.3 eV at its one k-point. The others are averaged in, and the mean is unsound if they are the majority.", "By our own rule, a cell is partly crystallised if its cations' strongest Bragg peak is over half a perfect crystal's. Glassy ones have 0.15 to 0.4 of it, and some lie between.", "The hybrid's gaps of these glasses can miss those of real films by about 2 eV either way. Silica's is 9.9 eV against a measured 8.9 (Afanas'ev and Stesmans, 2000).", "The quick quench leaves defects in some films, such as molecules of water, or silicon with under four anions."], "this_stack": {"electron_barrier_ev": 3.895, "hole_barrier_ev": 0.04, "r2scan_gap_at_one_k_point_ev": 0.922}, "mean_of_all_stacks": {"electron_barrier_ev": 3.73, "hole_barrier_ev": 0.213, "percent_with_a_gap": 93.75}, "partly_crystallised": false, "strongest_bragg_peak_of_the_cations": 0.308, "closest_pair_across_without_hydrogen": {"atoms": "S–O", "angstrom": 2.94}, "hydrogens_on_no_anion": 0, "oxygens_with_two_or_more_hydrogens": 0, "silicons_with_under_four_anions": 0, "quench_ps": 15.0, "structure_from_learned_potential": {"lattice_angstrom": [[11.0, 0.0, 0.0], [-5.5, 9.526, 0.0], [0.0, 0.0, 25.117]], "sites_fractional": [["Mo", 0.1699, 0.6675, 0.0639], ["S", 0.8331, 0.3338, 0.0044], ["S", 0.8343, 0.3354, 0.1271], ["Mo", 0.3335, 0.0014, 0.0645], ["S", 0.9999, 0.6665, 0.0025], ["S", 0.0044, 0.6689, 0.1242], ["Mo", 0.168, 0.1684, 0.0645], ["S", 0.8333, 0.8347, 0.0023], ["S", 0.8341, 0.8331, 0.1256], ["Mo", 0.3338, 0.501, 0.0649], ["S", 0.0006, 0.1686, 0.0029], ["S", 0.0014, 0.1683, 0.1267], ["Mo", 0.501, 0.8352, 0.0649], ["S", 0.1675, 0.4998, 0.0024], ["S", 0.1683, 0.5023, 0.1268], ["Mo", 0.4996, 0.3353, 0.0651], ["S", 0.1677, 0.0022, 0.0022], ["S", 0.1664, 0.0011, 0.1262], ["Mo", 0.6664, 0.6683, 0.0646], ["S", 0.334, 0.335, 0.0028], ["S", 0.3328, 0.3346, 0.1268], ["Mo", 0.8337, 0.0014, 0.0647], ["S", 0.5004, 0.6685, 0.0031], ["S", 0.5008, 0.6689, 0.1268], ["Mo", 0.6668, 0.1674, 0.0656], ["S", 0.3358, 0.8356, 0.0025], ["S", 0.3346, 0.8354, 0.1267], ["Mo", 0.8329, 0.5012, 0.0649], ["S", 0.5015, 0.1693, 0.0031], ["S", 0.5001, 0.168, 0.1265], ["Mo", 0.0015, 0.8353, 0.0637], ["S", 0.6661, 0.5028, 0.0037], ["S", 0.6671, 0.503, 0.1271], ["Mo", 0.0019, 0.3354, 0.0653], ["S", 0.6675, 0.0021, 0.0032], ["S", 0.6674, 0.0011, 0.1271], ["O", 0.1999, 0.388, 0.3518], ["O", 0.7054, 0.7309, 0.5758], ["La", 0.7536, 0.544, 0.6179], ["O", 0.9246, 0.2615, 0.3423], ["La", 0.6926, 0.6931, 0.2485], ["La", 0.9571, 0.0892, 0.6538], ["O", 0.0478, 0.2789, 0.4348], ["Si", 0.0006, 0.3558, 0.7697], ["La", 0.1057, 0.6684, 0.4663], ["O", 0.237, 0.2765, 0.6218], ["Si", 0.6428, 0.9367, 0.3249], ["La", 0.7886, 0.7628, 0.4125], ["La", 0.9018, 0.5392, 0.8345], ["O", 0.958, 0.266, 0.7146], ["La", 0.2732, 0.248, 0.4271], ["La", 0.0047, 0.0835, 0.3093], ["O", 0.9406, 0.8569, 0.5151], ["O", 0.778, 0.6575, 0.3252], ["O", 0.3701, 0.2422, 0.3347], ["O", 0.7845, 0.3833, 0.3071], ["La", 0.6983, 0.2166, 0.7235], ["La", 0.8312, 0.2093, 0.8889], ["O", 0.4644, 0.2335, 0.46], ["La", 0.0799, 0.3025, 0.5287], ["La", 0.3613, 0.9563, 0.2963], ["O", 0.8245, 0.8531, 0.6768], ["O", 0.5165, 0.9128, 0.3663], ["Si", 0.7983, 0.8635, 0.5371], ["O", 0.45, 0.8249, 0.7295], ["O", 0.2554, 0.8932, 0.7002], ["Si", 0.3753, 0.2979, 0.2746], ["O", 0.1162, 0.7553, 0.8844], ["O", 0.6747, 0.2207, 0.3879], ["O", 0.7046, 0.0382, 0.6687], ["O", 0.4708, 0.512, 0.6052], ["La", 0.9986, 0.808, 0.7039], ["O", 0.0368, 0.8233, 0.8012], ["O", 0.1194, 0.9239, 0.3076], ["O", 0.7877, 0.3537, 0.6493], ["La", 0.4761, 0.2464, 0.8437], ["O", 0.113, 0.9677, 0.6026], ["La", 0.2862, 0.8633, 0.6074], ["O", 0.8678, 0.9502, 0.2417], ["La", 0.3698, 0.6508, 0.3672], ["La", 0.9821, 0.629, 0.3106], ["O", 0.9916, 0.4654, 0.5074], ["O", 0.5357, 0.5937, 0.3914], ["O", 0.0679, 0.5166, 0.3875], ["O", 0.0151, 0.6655, 0.6288], ["O", 0.0277, 0.7681, 0.395], ["La", 0.3292, 0.1698, 0.694], ["O", 0.2384, 0.7366, 0.3058], ["O", 0.8471, 0.2939, 0.7991], ["La", 0.5941, 0.7866, 0.6683], ["La", 0.418, 0.2733, 0.5526], ["O", 0.584, 0.1023, 0.8639], ["Si", 0.059, 0.3662, 0.3824], ["O", 0.069, 0.0251, 0.3923], ["Si", 0.1295, 0.925, 0.3728], ["O", 0.6603, 0.3784, 0.5527], ["La", 0.0369, 0.4733, 0.6535], ["La", 0.0871, 0.1046, 0.8131], ["Si", 0.3702, 0.9073, 0.7458], ["La", 0.6901, 0.1425, 0.5908], ["Si", 0.1784, 0.8718, 0.8354], ["O", 0.6934, 0.395, 0.8891], ["O", 0.4612, 0.0795, 0.7519], ["O", 0.3386, 0.2812, 0.7732], ["O", 0.2923, 0.8446, 0.8036], ["O", 0.2333, 0.5073, 0.5877], ["O", 0.2233, 0.2915, 0.2616], ["O", 0.6956, 0.8256, 0.4848], ["O", 0.2457, 0.0327, 0.8537], ["O", 0.572, 0.5881, 0.7445], ["Si", 0.1038, 0.96, 0.5382], ["Si", 0.7646, 0.2423, 0.3343], ["O", 0.5605, 0.3765, 0.6857], ["O", 0.0505, 0.5178, 0.7553], ["O", 0.4723, 0.8221, 0.5892], ["O", 0.1142, 0.3355, 0.8023], ["O", 0.3324, 0.4078, 0.4978], ["O", 0.1982, 0.8881, 0.5183], ["La", 0.7587, 0.3569, 0.4753], ["O", 0.6562, 0.1207, 0.5004], ["O", 0.7815, 0.9448, 0.3504], ["O", 0.5095, 0.4516, 0.2687], ["O", 0.2915, 0.978, 0.3866], ["O", 0.0951, 0.0558, 0.7204], ["Si", 0.3116, 0.448, 0.6282], ["O", 0.3776, 0.1727, 0.2381], ["O", 0.8926, 0.6687, 0.2327], ["La", 0.4759, 0.0108, 0.4472], ["O", 0.1695, 0.1157, 0.5115], ["O", 0.5626, 0.8042, 0.2854], ["O", 0.6851, 0.094, 0.2988], ["O", 0.8013, 0.5871, 0.714], ["La", 0.465, 0.6542, 0.5277], ["O", 0.9747, 0.4443, 0.8881], ["O", 0.6543, 0.3995, 0.7834], ["O", 0.7713, 0.5431, 0.4291], ["O", 0.2943, 0.4932, 0.6876], ["O", 0.9494, 0.2703, 0.6008], ["O", 0.8524, 0.0164, 0.562], ["O", 0.3977, 0.4168, 0.8661], ["O", 0.9139, 0.0769, 0.8614], ["O", 0.3404, 0.7274, 0.4547], ["La", 0.6113, 0.4316, 0.3611], ["La", 0.35, 0.498, 0.7817], ["Si", 0.6399, 0.4889, 0.7343], ["O", 0.4389, 0.1019, 0.6091], ["H", 0.2165, 0.3518, 0.2901], ["H", 0.896, 0.9773, 0.2051], ["H", 0.9329, 0.6744, 0.198], ["H", 0.4102, 0.1918, 0.2014], ["H", 0.5294, 0.0053, 0.8536], ["H", 0.7061, 0.4128, 0.9267], ["H", 0.1738, 0.7318, 0.9058], ["H", 0.408, 0.456, 0.9011]]}, "structure_after_r2scan": {"lattice_angstrom": [[11.0, 0.0, 0.0], [-5.5, 9.526, 0.0], [0.0, 0.0, 25.117]], "sites_fractional": [["Mo", 0.1425, 0.6497, 0.0581], ["S", 0.8082, 0.3174, 0.9989], ["S", 0.809, 0.3181, 0.1227], ["Mo", 0.3076, 0.9831, 0.0591], ["S", 0.9729, 0.648, 0.9964], ["S", 0.9782, 0.6497, 0.12], ["Mo", 0.1427, 0.15, 0.0601], ["S", 0.8078, 0.8169, 0.9976], ["S", 0.8097, 0.816, 0.1219], ["Mo", 0.3081, 0.4834, 0.0603], ["S", 0.9759, 0.1504, 0.9986], ["S", 0.9766, 0.1514, 0.1223], ["Mo", 0.4758, 0.8176, 0.0599], ["S", 0.1418, 0.4819, 0.9966], ["S", 0.1423, 0.4855, 0.1219], ["Mo", 0.475, 0.3179, 0.0605], ["S", 0.1417, 0.9838, 0.9969], ["S", 0.1417, 0.9823, 0.1219], ["Mo", 0.6416, 0.6507, 0.0606], ["S", 0.3087, 0.3169, 0.9978], ["S", 0.308, 0.3169, 0.1226], ["Mo", 0.8086, 0.9835, 0.0605], ["S", 0.4751, 0.6501, 0.998], ["S", 0.4746, 0.6509, 0.1227], ["Mo", 0.6424, 0.1503, 0.0606], ["S", 0.3105, 0.818, 0.9968], ["S", 0.3074, 0.8164, 0.1213], ["Mo", 0.8078, 0.484, 0.06], ["S", 0.476, 0.152, 0.9977], ["S", 0.4745, 0.1489, 0.1212], ["Mo", 0.9757, 0.8163, 0.0591], ["S", 0.6399, 0.4854, 0.9988], ["S", 0.6421, 0.4841, 0.1231], ["Mo", 0.976, 0.3185, 0.0603], ["S", 0.6434, 0.9843, 0.998], ["S", 0.6419, 0.9833, 0.1227], ["O", 0.2022, 0.3873, 0.3497], ["O", 0.7132, 0.7345, 0.5768], ["La", 0.7597, 0.5473, 0.621], ["O", 0.9262, 0.2634, 0.3446], ["La", 0.7005, 0.7048, 0.2536], ["La", 0.9643, 0.0905, 0.6542], ["O", 0.0601, 0.2894, 0.4357], ["Si", 0.0096, 0.3584, 0.7736], ["La", 0.1118, 0.6753, 0.4662], ["O", 0.2474, 0.2826, 0.6244], ["Si", 0.6451, 0.9432, 0.324], ["La", 0.7948, 0.771, 0.4136], ["La", 0.9004, 0.5426, 0.8327], ["O", 0.97, 0.268, 0.7188], ["La", 0.2808, 0.2527, 0.4288], ["La", 0.0099, 0.0924, 0.3097], ["O", 0.9485, 0.8603, 0.5159], ["O", 0.7879, 0.6643, 0.3257], ["O", 0.3799, 0.2458, 0.3334], ["O", 0.7947, 0.3923, 0.3068], ["La", 0.7069, 0.2142, 0.7251], ["La", 0.8466, 0.2083, 0.8888], ["O", 0.4709, 0.2381, 0.4624], ["La", 0.0871, 0.3096, 0.5304], ["La", 0.3701, 0.9738, 0.3016], ["O", 0.8309, 0.8519, 0.6773], ["O", 0.5224, 0.92, 0.367], ["Si", 0.8064, 0.8674, 0.5382], ["O", 0.4644, 0.8382, 0.7315], ["O", 0.2663, 0.9018, 0.7031], ["Si", 0.3841, 0.3038, 0.2739], ["O", 0.1245, 0.753, 0.8872], ["O", 0.6767, 0.2297, 0.3875], ["O", 0.7161, 0.0418, 0.6697], ["O", 0.4805, 0.5221, 0.6084], ["La", 0.0074, 0.8107, 0.7049], ["O", 0.0424, 0.8228, 0.8038], ["O", 0.1246, 0.9329, 0.3085], ["O", 0.7953, 0.3565, 0.6538], ["La", 0.4831, 0.2478, 0.8451], ["O", 0.1186, 0.9729, 0.6041], ["La", 0.2929, 0.8652, 0.6092], ["O", 0.8772, 0.9604, 0.2384], ["La", 0.3727, 0.657, 0.3675], ["La", 0.9926, 0.6382, 0.3109], ["O", 0.9964, 0.4716, 0.507], ["O", 0.5418, 0.6017, 0.3879], ["O", 0.0767, 0.5231, 0.386], ["O", 0.0241, 0.6688, 0.632], ["O", 0.0312, 0.7737, 0.3952], ["La", 0.338, 0.1714, 0.6945], ["O", 0.2457, 0.7503, 0.3064], ["O", 0.8547, 0.2984, 0.8026], ["La", 0.6011, 0.789, 0.6698], ["La", 0.424, 0.2774, 0.5544], ["O", 0.5957, 0.1101, 0.8753], ["Si", 0.0655, 0.3709, 0.3822], ["O", 0.0673, 0.0303, 0.3925], ["Si", 0.1308, 0.932, 0.3738], ["O", 0.6678, 0.3803, 0.5562], ["La", 0.0448, 0.4757, 0.6563], ["La", 0.0941, 0.1016, 0.8128], ["Si", 0.3795, 0.9143, 0.749], ["La", 0.6972, 0.1469, 0.5919], ["Si", 0.1839, 0.8702, 0.8382], ["O", 0.6961, 0.4203, 0.891], ["O", 0.4699, 0.0862, 0.7578], ["O", 0.3386, 0.2766, 0.7772], ["O", 0.2993, 0.8461, 0.8061], ["O", 0.24, 0.5114, 0.5904], ["O", 0.2316, 0.2949, 0.2604], ["O", 0.7029, 0.8306, 0.4861], ["O", 0.2493, 0.0304, 0.8578], ["O", 0.5797, 0.5899, 0.7486], ["Si", 0.1114, 0.9649, 0.5395], ["Si", 0.7694, 0.2497, 0.3348], ["O", 0.5671, 0.383, 0.6877], ["O", 0.0613, 0.521, 0.7602], ["O", 0.4783, 0.8263, 0.5905], ["O", 0.116, 0.3345, 0.8101], ["O", 0.3412, 0.4129, 0.4993], ["O", 0.2078, 0.8944, 0.52], ["La", 0.7616, 0.3629, 0.4768], ["O", 0.6627, 0.1267, 0.5011], ["O", 0.7836, 0.9451, 0.3472], ["O", 0.5174, 0.4575, 0.2662], ["O", 0.2924, 0.9889, 0.3904], ["O", 0.102, 0.057, 0.7214], ["Si", 0.3203, 0.4541, 0.6309], ["O", 0.3872, 0.1788, 0.2367], ["O", 0.9002, 0.6775, 0.2295], ["La", 0.479, 0.013, 0.4502], ["O", 0.1756, 0.1203, 0.5125], ["O", 0.5642, 0.8137, 0.2831], ["O", 0.6883, 0.1019, 0.2987], ["O", 0.8119, 0.5895, 0.7197], ["La", 0.4729, 0.6588, 0.5293], ["O", 0.9661, 0.4501, 0.8963], ["O", 0.66, 0.3988, 0.7855], ["O", 0.7724, 0.5501, 0.4302], ["O", 0.3037, 0.5001, 0.6904], ["O", 0.9564, 0.275, 0.6028], ["O", 0.861, 0.0206, 0.5631], ["O", 0.4199, 0.4278, 0.8686], ["O", 0.9226, 0.069, 0.8669], ["O", 0.3466, 0.7339, 0.4551], ["La", 0.6194, 0.4378, 0.3615], ["La", 0.3563, 0.4957, 0.7842], ["Si", 0.648, 0.4917, 0.737], ["O", 0.4448, 0.1054, 0.6119], ["H", 0.2228, 0.3542, 0.2892], ["H", 0.8957, 0.0009, 0.2033], ["H", 0.9677, 0.7406, 0.2041], ["H", 0.427, 0.2028, 0.2014], ["H", 0.5358, 0.0133, 0.8649], ["H", 0.7448, 0.4143, 0.9219], ["H", 0.1678, 0.698, 0.8959], ["H", 0.4716, 0.4849, 0.8986]]}, "definitions": "The barrier for holes is the channel's valence edge less the insulator's, and that for electrons is the insulator's conduction edge less the channel's. By our own rule, the glass's valence edge passes over one filled level for every 20 anions, which in oxides usually puts it 0.2 to 0.7 eV under the highest, and with nitrogen can put it further. Its conduction edge passes over up to as many empty levels that are spread over fewer than ten atoms.", "run_times": ["r²SCAN and HSE06 on the channel in our DFT code, 2 runs (3 to 12 atoms): 8 to 30 s each on 16 vCPUs (AMD EPYC, Intel Xeon).", "melt, quench and vibrations of the glass with PET-MAD, 6 runs (98 atoms): 1,743 to 2,119 s each on 4 vCPUs (AMD EPYC).", "r²SCAN relaxation of the glass in our DFT code, 6 runs (98 atoms): 202 to 848 s each on 16 vCPUs (AMD EPYC, Intel Xeon).", "levels of the glass in our DFT code, once with HSE06 and twice with dielectric-dependent PBE0, 6 runs (98 atoms): 207 to 514 s each on 16 vCPUs (AMD EPYC).", "melt and quench of the film with PET-MAD, 16 runs (118 atoms): 1,985 to 2,770 s each on 4 vCPUs (AMD EPYC).", "relaxation of the sheet on the film with PET-MAD and D3, 16 runs (154 atoms): 447 to 1,553 s each on 4 vCPUs (AMD EPYC).", "r²SCAN+rVV10 relaxation of the stack in our DFT code, 16 runs (154 atoms): 77 to 162 s each on 16 vCPUs (AMD EPYC, Intel Xeon)."]}